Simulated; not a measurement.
{"property": "XPS core-level shifts at a defect", "host": "cubic BN", "formula": "BN", "space_group": "F-43m", "defect": "C on a site of B next to Mg on a site of B", "symbol": "C_B–Mg_B(-2)", "charge": -2, "series": ["Core-level shifts of C in cubic BN", "Core-level shifts of Mg in cubic BN", "Core-level shifts of the host's atoms around a guest on a site of B next to Mg on a site of B in cubic BN"], "method": "Every value is calculated by DFT, and not measured, in the plane-wave PAW program VASP 6.6.1. The cell has 216 sites, on a lattice from r²SCAN in our DFT code, with one mean-value k-point, a cutoff of 410 eV and the PAW files B_GW, C, Mg_GW and N. The start is the lowest state of this charge in an earlier search of many sites, shapes and spins, in r²SCAN and HSE06. Its relaxation is in the meta-GGA r²SCAN, as a closed shell. That state's bonds, charges and core levels are used to choose at most three atoms, within 5.5 Å of the defect. On that structure, r²SCAN, the screened hybrid HSE06 and the GGA PBEsol give each one's binding energy as the difference of two total energies (ΔSCF), without and with a whole core hole. Its electron leaves the cell, the valence electrons relax, and the atoms and the other core electrons are held. The hole has no spin, and there is no spin–orbit coupling. Such an energy holds a constant of the PAW file, so only its shift is given, from a reference in the same supercell. Our own code aligns each cell with the perfect one by its far atoms' core levels, and takes out the potential of a charged defect's images, as Kumagai and Oba's point charges (Phys. Rev. B 89, 195205) in the crystal's calculated static permittivity. Bader charges are from critic2, with the smooth valence density summed in the whole density's basins, so they can differ from all-electron ones. The warm-ups start from neutral atoms' density, which in a charged cell draws a harmless warning from VASP's mixer (BRMIX).", "definitions": "A positive shift is to a higher binding energy. It's that between two peaks of one sample, with one Fermi level, in the limit of few defects. A defect that moves the Fermi level also moves all the peaks together, which isn't counted. A charged defect's own potential is counted, with no screening by free carriers or by a nearby defect of the other sign. The initial-state part is from the Kohn–Sham core level in the ground state, and the screening part is the rest, which is negative where the electrons screen the hole better than at the reference. The final state is the one that an SCF with a closed shell reached, and there are no satellites, widths or intensities. Few atoms lie beside a dilute defect, so a shift doesn't show that its peak could be seen. A small v is a vacancy.", "lab_check": "This method missed its lab check, whose mark was a mean miss of 25%. On 36 shifts of a host's atom with one or two known bonds changed, r²SCAN's mean miss was 0.63 eV, or 56% of the measured shifts' mean size (59% in HSE06 and 52% in PBEsol). Of the 34 that were measured at 0.3 eV or more, it gave 33 the right sign and 1 almost no shift, but it gave the smaller shift of Si–H in silicon the wrong sign. All are lines of O, C, Si, Ge or As, so no metal's line was checked, and none was measured at a lone defect in a bulk crystal. They are of the same bond at a surface, at an interface or in a film, where its strain, screening and charge differ. Our shift was too large in 13 of the 14 where our defect was charged (mostly O–H), and too small in 15 of the 22 where it was neutral. On 6 shifts between two forms of a guest, mostly in heavily doped or implanted samples, r²SCAN's mean miss was 2.55 eV (89%), with every sign right. Most of that miss is from two shifts in SiO₂ between forms of opposite charge, which it made about 2.5 times too large.", "known_error": "In our tests in r²SCAN, a cell about twice as large moved 35 shifts at 16 charged defects by a mean 0.02 eV (1.5% of their mean size) and at most 0.08, and 12 shifts at 6 neutral ones by a mean 0.04 eV (6%) and at most 0.15, at a deep defect in silicon. A cutoff of 600 eV with harder PAW files for the light elements moved 20 shifts by a mean 0.01 eV (0.7%). Like atoms' core levels in the perfect cells differ by up to 0.04 eV, and mostly by under 0.01, so a shift of under 0.1 eV means little. Searching 61 defects again, with three times the random moves, found a lower state at 7 of their 183 stable charges (4%).", "notes": ["In our test on one pair of gas molecules, the frozen core of this PAW file for Mg made the Mg 2p shift 13% larger than all-electron ΔSCF's in PySCF."], "lines": [{"line": "C 1s", "atom": "C1", "which": "the defect's own C", "neighbours_in_r²SCAN": "3 N at 1.41 to 1.53 Å and 1 B at 1.59 Å", "Bader_charge_in_r²SCAN_e": 0.51, "against": "the line of C_N(-1) in the same crystal", "shift_eV": {"r²SCAN": 4.54, "HSE06": 4.61, "PBEsol": 4.39}, "agreement_between_methods": "The three methods agree on the sign. They span 0.22 eV, or 5% of their mean size.", "parts_in_r²SCAN_eV": {"initial_state": 4.83, "screening": -0.29}, "alignment_and_images_included_in_r²SCAN_eV": -0.41, "reference_sites_in_r²SCAN": [{"neighbours": "4 B at 1.55 Å", "Bader_charge_e": -2.47}]}, {"line": "Mg 2p", "atom": "Mg2", "which": "the defect's own Mg", "neighbours_in_r²SCAN": "4 N at 1.81 to 1.85 Å", "Bader_charge_in_r²SCAN_e": 1.55, "against": "the line of Mg_B(-1) in the same crystal", "shift_eV": {"r²SCAN": -0.29, "HSE06": -0.28, "PBEsol": -0.29}, "agreement_between_methods": "The three methods agree on the sign. They span 0.01 eV, or 3% of their mean size.", "parts_in_r²SCAN_eV": {"initial_state": -0.29, "screening": 0.0}, "alignment_and_images_included_in_r²SCAN_eV": -0.45, "reference_sites_in_r²SCAN": [{"neighbours": "4 N at 1.82 Å", "Bader_charge_e": 1.55}]}, {"line": "N 1s", "atom": "N3", "which": "the N whose bonds the defect changes most, or one of several such, which is on or near a site of its own, 1.4 Å from the nearest part of the defect", "neighbours_in_r²SCAN": "1 C at 1.41 Å, 2 B at 1.50 to 1.52 Å and 1 Mg at 1.82 Å", "Bader_charge_in_r²SCAN_e": -1.92, "against": "the line of N in the perfect crystal", "shift_eV": {"r²SCAN": -1.66, "HSE06": -1.71, "PBEsol": -1.67}, "agreement_between_methods": "The three methods agree on the sign. They span 0.05 eV, or 3% of their mean size.", "parts_in_r²SCAN_eV": {"initial_state": -1.87, "screening": 0.21}, "alignment_and_images_included_in_r²SCAN_eV": -0.94, "reference_sites_in_r²SCAN": [{"neighbours": "4 B at 1.56 Å", "Bader_charge_e": -2.19}]}], "structure_in_r²SCAN": {"shape": "One C lies 0.72 Å from a 4-fold site of B, with 3 N at 1.41 to 1.53 Å and 1 B at 1.59 Å. One Mg lies on a 4-fold site of B, with 4 N at 1.81 to 1.85 Å. Those two atoms are 2.71 Å apart. Of the host's other atoms, these have drawn apart: N–B from 1.56 to 2.05 Å.", "largest_force_eV_per_Å": 0.03, "triplet_above_the_closed_shell_at_this_structure_and_k_point_eV": 3.92, "nearest_and_most_shifted_atoms": {"columns": "atom, x, y and z (Å from the defect's middle), Bader charge (e), and initial-state shift (eV; B 1s, C 1s, Mg 2p and N 1s) from its own site in the perfect crystal, or for one of the defect's own atoms from its reference", "rows": ["C1 1.120 0.720 0.242 +0.51 +4.83", "Mg2 -1.120 -0.720 -0.242 +1.55 -0.29", "N3 -0.042 0.227 0.875 -1.92 -1.87", "N4 1.586 2.023 0.682 -1.86 -0.64", "N5 1.602 0.091 -1.069 -1.82 -0.22", "B6 2.264 0.772 1.345 +2.09 -1.52", "N7 -2.211 0.273 -1.293 -2.24 -2.88", "N8 -0.098 -1.842 -1.261 -2.24 -2.59", "N9 -2.168 -1.827 0.805 -2.23 -2.53", "B10 0.676 -0.832 1.666 +2.20 -1.20", "B11 2.516 -0.856 -0.232 +2.20 -0.94", "N12 -0.344 1.993 -1.222 -2.19 -3.37", "N13 3.425 0.056 0.650 -2.23 -1.08", "N14 1.586 0.064 2.546 -2.22 -1.23", "B15 0.668 -0.815 -2.035 +2.19 -0.94", "N16 1.580 -1.738 0.684 -2.19 -1.01", "B17 -1.185 1.091 -2.054 +2.21 -1.83", "B18 -1.137 2.804 -0.276 +2.20 -1.55", "N19 3.430 1.959 2.541 -2.16 -2.48"]}, "references": {"C_N(-1)": "One C lies on a 4-fold site of N, with 4 B at 1.55 Å.", "Mg_B(-1)": "One Mg lies on a 4-fold site of B, with 4 N at 1.82 Å."}, "primitive_cell_Å": ["1.8049 -1.8049 0.0000", "-1.8049 0.0000 -1.8049", "1.8049 1.8049 0.0000"], "supercell_matrix": [[-3, 0, 3], [-3, 0, -3], [-3, -6, -3]], "nearest_image_Å": 10.8}, "run_times": ["r²SCAN relaxation in VASP, with core levels and a triplet's single point, 3 runs (216 atoms): 318 to 569 s each on 16 vCPUs (AMD EPYC).", "r²SCAN relaxation of the perfect cell in VASP, with core levels (216 atoms): 154 s on 16 vCPUs (AMD EPYC).", "r²SCAN single point in VASP, and its Bader charges in critic2, 4 runs (216 atoms): 117 to 168 s each on 16 vCPUs (AMD EPYC, Intel Xeon).", "r²SCAN single points without a core hole and with each, in VASP, from a semilocal warm-up, 4 runs (216 atoms): 273 to 753 s each on 16 vCPUs (AMD EPYC, Intel Xeon).", "HSE06 single point without a core hole, in VASP, from a semilocal warm-up, 4 runs (216 atoms): 381 to 555 s each on 16 vCPUs (AMD EPYC, Intel Xeon).", "HSE06 single point with a core hole, in VASP, from a semilocal warm-up, 6 runs (216 atoms): 314 to 3,250 s each on 16 vCPUs (AMD EPYC, Intel Xeon).", "PBEsol single points without a core hole and with each, in VASP, from a semilocal warm-up, 4 runs (216 atoms): 101 to 272 s each on 16 vCPUs (AMD EPYC, Intel Xeon).", "PBEsol single point without a core hole, in VASP, from a semilocal warm-up (216 atoms): 150 s on 16 vCPUs (AMD EPYC)."]}